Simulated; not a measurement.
{"material": "amorphous Si₉₀B₁₀ oxynitride with 81% N", "family": "silicate glasses and oxynitrides", "design": {"base": "Si", "second": "B", "second_percent": 10, "third": null, "third_percent": 0, "fourth": null, "fourth_percent": 0, "nitrogen": 81}, "nominal_atomic_percent": {"B": 4.19, "N": 47.08, "O": 11.04, "Si": 37.69}, "method": "One cell of this glass, which learned potentials quenched from the melt and DFT then relaxed. One cell's values scatter about the glass's. Springs kept the hot anions from pairing. So fast a quench leaves more disorder than a real glass has, and the composition may really crystallise or unmix. VASP then calculated the cells in r²SCAN+rVV10 at one k-point, without spin. A cell counts as relaxed if no force is over 0.15 eV/Å. A learned potential proposes how the ions follow a strain or a field, and directions in which it slides are pinned. That can leave one cell's modulus a fifth too high. The moduli are Voigt's averages, an upper bound. Neighbours are counted within 1.32 times the cation's usual distance to its three nearest anions, and their means are over the cations. The mean bond length averages each kind of bond's median. The formation energy is from the elements' crystals and molecules, whose runs had their own cutoff and k-meshes, with no correction. The electrons' responses are plain r²SCAN's. The spectrum is of independent electrons on a finer mesh, with the empty bands raised by HSE06's shift. Tauc's line is fitted where α is 30,000 to 200,000 per cm, and no gap is given where it ends well below the cells' lowest transitions. The index is at 633 nm, from ε∞ in a finite field, with that spectrum's dispersion.", "check_against_measurements": {"summary": "Against measurements on dense films and bulk glasses of oxides and oxynitrides, this method's mean error, and its root-mean-square error in a change, were: density 1% low and 5% (45 cases); Young's modulus 18% low and 21% (29 cases); index 1% high and 3% (34 cases); dielectric constant κ 3% low and 37% (76 cases); Tauc gap 13% low and 23% (31 cases, and 1 with no value). Over amorphous materials of all sorts, they were 1% high and 2% for 50 bond lengths, and 1% high and 13% for 53 coordination numbers. No formation energy or thermal conductivity was compared.", "properties": {"density": {"bar": "met", "least_change_taken_as_resolved": "12%"}, "Young's modulus": {"bar": "missed, with an error in a change of 21% (23% among films), against a bar of 11% and 64% for predicting no change", "least_change_taken_as_resolved": "26%"}, "refractive index": {"bar": "missed, with an error in a change of 4.1% among films, against a bar of 3.5% and 19% for predicting no change", "least_change_taken_as_resolved": "7%"}, "dielectric constant κ": {"bar": "missed, with an error in a change of 37% (45% among films), against a bar of 15% and 90% for predicting no change", "least_change_taken_as_resolved": "45%"}, "Tauc gap": {"bar": "missed, with an error in a change of 23%, against a bar of 9% and 39% for predicting no change", "least_change_taken_as_resolved": "26%"}, "mean bond length": {"bar": "missed, with an error in a change of 2.7% among films, against a bar of 2% and 22% for predicting no change", "least_change_taken_as_resolved": "4%"}, "mean coordination number": {"bar": "missed, with an error in a change of 13% (15% among films), against a bar of 10% and 69% for predicting no change", "least_change_taken_as_resolved": "17%"}}}, "caution": "Some of these results are doubtful; see the notes after them.", "atoms_in_the_cell": {"B": 4, "N": 48, "O": 10, "Si": 38}, "density_g_per_cm3": 3.009, "youngs_modulus_gpa": 247.543, "mean_coordination": 3.905, "mean_bond_length_angstrom": 1.71, "formation_energy_ev_per_atom": -1.327, "bulk_modulus_gpa": 174.621, "shear_modulus_gpa": 97.941, "failures": [], "structure_from_the_learned_potential": {"cubic_cell_side_angstrom": 10.235, "positions_angstrom": {"B": [[0.56, 9.303, 5.039], [6.95, 1.533, 4.368], [0.373, 7.188, 3.91], [6.647, 5.465, 2.73]], "N": [[3.106, 0.735, 2.717], [6.928, 2.874, 4.87], [0.133, 6.322, 5.091], [3.335, 2.471, 4.35], [3.428, 2.292, 9.377], [5.797, 7.724, 0.955], [8.379, 6.46, 0.457], [5.58, 3.637, 7.708], [5.787, 6.357, 3.487], [5.573, 8.949, 8.717], [0.361, 7.681, 9.992], [3.39, 9.855, 5.155], [0.881, 2.67, 8.877], [6.958, 8.767, 3.413], [2.08, 0.537, 7.622], [9.655, 0.777, 7.783], [6.113, 7.697, 6.069], [2.942, 3.491, 7.058], [1.705, 6.908, 7.608], [9.07, 1.672, 0.155], [0.383, 4.404, 6.88], [4.923, 4.731, 5.404], [7.993, 5.014, 3.082], [7.77, 4.848, 6.078], [2.195, 5.989, 1.947], [6.348, 6.267, 8.868], [5.831, 1.617, 9.752], [5.781, 0.603, 4.522], [0.162, 8.797, 6.368], [4.178, 9.963, 0.59], [1.707, 5.105, 9.525], [3.917, 8.198, 2.842], [8.148, 8.295, 8.332], [2.509, 3.369, 1.505], [7.41, 0.598, 8.458], [0.458, 0.542, 5.109], [3.264, 7.511, 10.116], [0.587, 1.801, 2.658], [4.678, 1.007, 7.286], [8.221, 1.075, 3.718], [8.472, 3.531, 8.464], [1.477, 0.629, 0.354], [9.752, 3.398, 4.556], [6.906, 0.358, 1.326], [9.963, 7.074, 2.619], [3.535, 7.056, 5.283], [1.246, 8.385, 4.136], [9.474, 9.696, 1.768]], "O": [[1.802, 8.7, 1.643], [4.53, 4.537, 9.99], [3.554, 8.642, 7.434], [2.103, 4.612, 4.717], [4.135, 6.035, 7.719], [10.209, 4.58, 1.437], [7.728, 9.763, 6.077], [9.422, 6.298, 7.844], [6.311, 5.213, 1.412], [4.848, 2.405, 1.636]], "Si": [[2.67, 10.129, 1.343], [6.521, 7.755, 7.874], [3.907, 3.208, 0.516], [4.68, 8.498, 10.081], [0.162, 8.282, 1.43], [9.144, 5.697, 1.918], [0.58, 4.616, 5.225], [3.377, 3.853, 5.393], [7.485, 1.137, 10.093], [6.273, 3.907, 6.134], [5.153, 6.41, 5.088], [5.334, 0.975, 0.987], [1.552, 4.017, 8.091], [2.985, 8.378, 4.327], [0.002, 0.997, 1.218], [8.413, 9.857, 7.581], [2.314, 2.269, 2.835], [1.573, 4.749, 1.045], [5.143, 5.073, 8.569], [6.571, 9.208, 5.084], [0.3, 7.085, 6.669], [5.76, 0.443, 8.484], [1.812, 6.826, 9.356], [2.955, 7.339, 1.618], [6.677, 6.384, 0.337], [9.859, 1.692, 4.072], [8.175, 4.071, 4.532], [3.245, 7.145, 6.963], [1.97, 1.433, 9.147], [3.451, 10.125, 6.844], [7.908, 10.005, 2.575], [9.478, 2.265, 8.791], [8.945, 4.613, 7.362], [5.643, 7.863, 2.653], [9.093, 7.209, 9.289], [0.626, 0.251, 6.811], [4.067, 0.892, 4.195], [4.196, 2.592, 7.865]]}}, "structure_relaxed_by_dft": {"cubic_cell_side_angstrom": 10.234, "positions_angstrom": {"B": [[0.558, 9.313, 5.04], [6.951, 1.535, 4.366], [0.364, 7.184, 3.915], [6.64, 5.451, 2.727]], "N": [[3.108, 0.74, 2.717], [6.925, 2.877, 4.865], [0.106, 6.325, 5.098], [3.335, 2.477, 4.347], [3.431, 2.288, 9.379], [5.801, 7.721, 0.95], [8.378, 6.46, 0.456], [5.588, 3.634, 7.707], [5.785, 6.346, 3.482], [5.574, 8.95, 8.714], [0.36, 7.687, 9.991], [3.394, 9.857, 5.154], [0.884, 2.667, 8.883], [6.963, 8.761, 3.413], [2.083, 0.523, 7.629], [9.65, 0.803, 7.78], [6.112, 7.695, 6.057], [2.94, 3.489, 7.06], [1.698, 6.921, 7.598], [9.069, 1.658, 0.151], [0.381, 4.398, 6.885], [4.913, 4.723, 5.404], [7.991, 5.019, 3.082], [7.772, 4.846, 6.084], [2.177, 5.995, 1.949], [6.35, 6.268, 8.86], [5.841, 1.608, 9.748], [5.784, 0.603, 4.519], [0.113, 8.813, 6.372], [4.18, 9.969, 0.586], [1.707, 5.11, 9.521], [3.921, 8.195, 2.841], [8.153, 8.286, 8.32], [2.509, 3.372, 1.496], [7.426, 0.562, 8.47], [0.475, 0.558, 5.111], [3.261, 7.517, 10.12], [0.591, 1.797, 2.653], [4.684, 1.005, 7.281], [8.228, 1.072, 3.727], [8.476, 3.56, 8.499], [1.479, 0.62, 0.355], [9.752, 3.399, 4.555], [6.904, 0.373, 1.346], [9.958, 7.07, 2.622], [3.532, 7.052, 5.274], [1.239, 8.383, 4.155], [9.474, 9.693, 1.776]], "O": [[1.801, 8.697, 1.65], [4.533, 4.539, 9.981], [3.564, 8.633, 7.424], [2.094, 4.621, 4.723], [4.131, 6.037, 7.721], [10.207, 4.58, 1.431], [7.724, 9.765, 6.079], [9.428, 6.292, 7.855], [6.317, 5.201, 1.402], [4.86, 2.422, 1.633]], "Si": [[2.676, 10.127, 1.344], [6.521, 7.756, 7.869], [3.91, 3.212, 0.512], [4.683, 8.502, 10.079], [0.159, 8.279, 1.433], [9.138, 5.695, 1.911], [0.568, 4.624, 5.23], [3.368, 3.856, 5.392], [7.488, 1.114, 10.097], [6.272, 3.905, 6.134], [5.149, 6.4, 5.08], [5.333, 0.983, 0.987], [1.554, 4.013, 8.097], [2.983, 8.383, 4.324], [0.005, 0.997, 1.216], [8.437, 9.848, 7.568], [2.317, 2.275, 2.831], [1.572, 4.75, 1.038], [5.148, 5.074, 8.562], [6.579, 9.198, 5.08], [0.288, 7.098, 6.671], [5.773, 0.44, 8.474], [1.813, 6.835, 9.35], [2.962, 7.336, 1.623], [6.675, 6.379, 0.33], [9.865, 1.695, 4.072], [8.176, 4.075, 4.529], [3.242, 7.138, 6.952], [1.972, 1.428, 9.148], [3.456, 10.121, 6.843], [7.909, 10.008, 2.581], [9.475, 2.278, 8.796], [8.944, 4.615, 7.369], [5.647, 7.855, 2.649], [9.09, 7.214, 9.295], [0.623, 0.272, 6.816], [4.068, 0.894, 4.194], [4.201, 2.589, 7.869]]}}, "notes_on_the_results": {"known_limit": "Over the 6 cells of amorphous Si₉₀B₁₀ oxynitride with 81% N, 2 of the 25 B atoms have only two neighbours. The learned potential's fast quench often leaves such atoms, so boron's coordination here, and the properties that depend on it, needn't be a real glass's."}, "run_times": ["melt and quench on the learned potential PET-MAD-S 1.6 (with VASP's single points, to correct its pressure), 6 runs (98 to 100 atoms): 6,317 to 10,569 s each on 4 vCPUs (AMD EPYC, Intel Xeon).", "r²SCAN+rVV10 relaxation in VASP, 6 runs (98 to 100 atoms): 208 to 332 s each on 16 vCPUs (AMD EPYC, Intel Xeon).", "r²SCAN response to a field in VASP, 4 runs (98 atoms): 347 to 963 s each on 16 vCPUs (AMD EPYC, Intel Xeon).", "r²SCAN+rVV10 force constants in VASP, 4 runs (98 atoms): 345 to 566 s each on 16 vCPUs (AMD EPYC, Intel Xeon).", "r²SCAN+rVV10 elastic constants in VASP, 6 runs (98 to 100 atoms): 621 to 816 s each on 16 vCPUs (AMD EPYC).", "HSE06 levels in VASP, 4 runs (98 atoms): 80 to 116 s each on 16 vCPUs (AMD EPYC).", "r²SCAN optical spectrum in VASP, 4 runs (98 atoms): 400 to 654 s each on 16 vCPUs (AMD EPYC)."]}